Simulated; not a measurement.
{"material": "amorphous Si₀.₉Zr₀.₁O₁.₂₂N₀.₅₂ on 4H-SiC", "family": "amorphous insulators on GaN and silicon carbide", "design": {"channel": "4H-SiC", "host": "Si", "guest": "Zr", "share": 0.1, "nitrogen": 0.3}, "what": "one periodic stack of amorphous Si₀.₉Zr₀.₁O₁.₂₂N₀.₅₂ and 4H-SiC(0001), with two interfaces", "formula": "Zr4C120H24N24O56Si156", "method": "Quenched from the melt with the learned potential PET-MAD, and partly relaxed in r²SCAN with the channel's inner planes held. The barriers use this stack's line-up, HSE06 edges for the channel, and dielectric-dependent PBE0 edges for the vibrating glass. The channel is two mirrored halves, whose backs are capped with hydrogen and face each other across a gap.", "check_against_measurements": {"summary": "Barriers for holes were compared with 18 photoemission values from three groups, mostly of simple oxides on GaN. A change of insulator within one group's values was 0.63 eV off, against 1.03 eV for predicting no change, but among the metal oxides alone it was hardly better than predicting no change. Barriers for electrons failed the same check (1.6 eV off, no better than no change), and oxynitrides, the interface's own dipole and the other properties are unchecked.", "properties": {"barrier for holes": {"bar": "missed, with an error in a change of 0.63 eV, where 0.5 was allowed and predicting no change gives 1.03", "least_change_taken_as_resolved": "0.65 eV"}}, "failed": {"barrier for electrons": "an error in a change of 1.63 eV, against a bar of 0.50 and 1.60 for predicting no change"}}, "known_limit": "Against 12 measured cases on GaN and SiC, ten of this method's conduction edges were within about 0.8 eV, as often high as low. MgO's was about 3 eV too low, and that of an oxide of Al and Ti 1.5 eV too high. So a change in the barrier for electrons between insulators was no better than predicting none.", "caveats": ["By our own rule, a cell is partly crystallised if its cations' strongest Bragg peak is over half a perfect crystal's. Glassy ones have 0.15 to 0.4 of it, and some lie between.", "The hybrid's gaps of these glasses can miss those of real films by about 2 eV either way. Silica's is 9.9 eV against a measured 8.9 (Afanas'ev and Stesmans, 2000), and MgO's barriers on GaN are 2.3 eV for holes and 0.1 for electrons, against a measured 1.2 and 2.8 (Supardan and colleagues, 2019)."], "against_photoemission": "This very pair wasn't compared. In the check's SiO₂ on 4H-SiC, the insulator's conduction edge over the channel's valence edge is 0.13 eV above one group's measured value, and the barrier for holes is 0.88 eV above one group's measured value. Nitrogen moves the valence edge, and this design may miss by another amount.", "quench_ps": 13.8, "partly_crystallised": false, "strongest_bragg_peak_of_the_cations": 0.255, "barriers_ev": {"electrons": 2.118, "holes": 1.439}, "r2scan_gap_at_one_k_point_ev": 2.311, "largest_force_left_ev_angstrom": 0.109, "structure_from_learned_potential": {"lattice_angstrom": [[9.228, 5.328, 0.0], [-9.228, 5.328, 0.0], [0.0, 0.0, 45.487]], "sites_fractional": [["Si", 0.0005, 0.5028, 0.6065], ["Si", 0.1712, 0.8363, 0.6025], ["Si", 0.997, 0.0005, 0.6035], ["Si", 0.1675, 0.3294, 0.604], ["Si", 0.3336, 0.6676, 0.6009], ["Si", 0.3306, 0.1655, 0.6006], ["Si", 0.5017, 0.5025, 0.6029], ["Si", 0.6736, 0.8347, 0.6046], ["Si", 0.5051, 0.0059, 0.6016], ["Si", 0.6577, 0.329, 0.5986], ["Si", 0.8323, 0.6649, 0.602], ["Si", 0.8308, 0.1733, 0.6022], ["C", 0.165, 0.666, 0.5892], ["C", 0.3352, 0.0007, 0.5883], ["C", 0.1629, 0.1645, 0.588], ["C", 0.332, 0.4994, 0.5897], ["C", 0.5035, 0.8343, 0.59], ["C", 0.495, 0.3347, 0.5872], ["C", 0.6684, 0.6685, 0.5884], ["C", 0.8327, 0.0035, 0.5898], ["C", 0.6669, 0.1685, 0.586], ["C", 0.8332, 0.4974, 0.5896], ["C", 0.0009, 0.8341, 0.59], ["C", 0.0034, 0.3377, 0.591], ["Si", 0.1656, 0.6658, 0.5473], ["Si", 0.3335, 0.9999, 0.5469], ["Si", 0.1653, 0.1661, 0.5469], ["Si", 0.3328, 0.4994, 0.5474], ["Si", 0.5011, 0.8335, 0.5475], ["Si", 0.4988, 0.3338, 0.5463], ["Si", 0.6669, 0.6672, 0.5472], ["Si", 0.8331, 0.0005, 0.5476], ["Si", 0.6668, 0.1667, 0.5458], ["Si", 0.8343, 0.4996, 0.5474], ["Si", 0.0003, 0.8339, 0.5476], ["Si", 0.001, 0.3348, 0.5481], ["C", 0.1667, 0.5, 0.5334], ["C", 0.3333, 0.8333, 0.5334], ["C", 0.1667, 1.0, 0.5334], ["C", 0.3333, 0.3333, 0.5334], ["C", 0.5, 0.6667, 0.5334], ["C", 0.5, 0.1667, 0.5334], ["C", 0.6667, 0.5, 0.5334], ["C", 0.8333, 0.8333, 0.5334], ["C", 0.6667, 1.0, 0.5334], ["C", 0.8333, 0.3333, 0.5334], ["C", 0.0, 0.6667, 0.5334], ["C", 0.0, 0.1667, 0.5334], ["Si", 0.1667, 0.5, 0.4918], ["Si", 0.3333, 0.8333, 0.4918], ["Si", 0.1667, 1.0, 0.4918], ["Si", 0.3333, 0.3333, 0.4918], ["Si", 0.5, 0.6667, 0.4918], ["Si", 0.5, 0.1667, 0.4918], ["Si", 0.6667, 0.5, 0.4918], ["Si", 0.8333, 0.8333, 0.4918], ["Si", 0.6667, 1.0, 0.4918], ["Si", 0.8333, 0.3333, 0.4918], ["Si", 0.0, 0.6667, 0.4918], ["Si", 0.0, 0.1667, 0.4918], ["C", 0.1667, 0.6667, 0.4779], ["C", 0.3333, 0.0, 0.4779], ["C", 0.1667, 0.1667, 0.4779], ["C", 0.3333, 0.5, 0.4779], ["C", 0.5, 0.8333, 0.4779], ["C", 0.5, 0.3333, 0.4779], ["C", 0.6667, 0.6667, 0.4779], ["C", 0.8333, 0.0, 0.4779], ["C", 0.6667, 0.1667, 0.4779], ["C", 0.8333, 0.5, 0.4779], ["C", 0.0, 0.8333, 0.4779], ["C", 0.0, 0.3333, 0.4779], ["Si", 0.1667, 0.6667, 0.4364], ["Si", 0.3333, 0.0, 0.4364], ["Si", 0.1667, 0.1667, 0.4364], ["Si", 0.3333, 0.5, 0.4364], ["Si", 0.5, 0.8333, 0.4364], ["Si", 0.5, 0.3333, 0.4364], ["Si", 0.6667, 0.6667, 0.4364], ["Si", 0.8333, 0.0, 0.4364], ["Si", 0.6667, 0.1667, 0.4364], ["Si", 0.8333, 0.5, 0.4364], ["Si", 0.0, 0.8333, 0.4364], ["Si", 0.0, 0.3333, 0.4364], ["C", 1.0, 0.5, 0.4227], ["C", 0.1667, 0.8333, 0.4227], ["C", 0.0, 0.0, 0.4227], ["C", 0.1667, 0.3333, 0.4227], ["C", 0.3333, 0.6667, 0.4227], ["C", 0.3333, 0.1667, 0.4227], ["C", 0.5, 0.5, 0.4227], ["C", 0.6667, 0.8333, 0.4227], ["C", 0.5, 1.0, 0.4227], ["C", 0.6667, 0.3333, 0.4227], ["C", 0.8333, 0.6667, 0.4227], ["C", 0.8333, 0.1667, 0.4227], ["Si", 1.0, 0.5, 0.3811], ["Si", 0.1667, 0.8333, 0.3811], ["Si", 0.0, 0.0, 0.3811], ["Si", 0.1667, 0.3333, 0.3811], ["Si", 0.3333, 0.6667, 0.3811], ["Si", 0.3333, 0.1667, 0.3811], ["Si", 0.5, 0.5, 0.3811], ["Si", 0.6667, 0.8333, 0.3811], ["Si", 0.5, 1.0, 0.3811], ["Si", 0.6667, 0.3333, 0.3811], ["Si", 0.8333, 0.6667, 0.3811], ["Si", 0.8333, 0.1667, 0.3811], ["C", 0.1667, 0.6667, 0.3672], ["C", 0.3333, 0.0, 0.3672], ["C", 0.1667, 0.1667, 0.3672], ["C", 0.3333, 0.5, 0.3672], ["C", 0.5, 0.8333, 0.3672], ["C", 0.5, 0.3333, 0.3672], ["C", 0.6667, 0.6667, 0.3672], ["C", 0.8333, 0.0, 0.3672], ["C", 0.6667, 0.1667, 0.3672], ["C", 0.8333, 0.5, 0.3672], ["C", 0.0, 0.8333, 0.3672], ["C", 0.0, 0.3333, 0.3672], ["H", 0.1667, 0.6667, 0.3437], ["H", 0.3333, 0.0, 0.3437], ["H", 0.1667, 0.1667, 0.3437], ["H", 0.3333, 0.5, 0.3437], ["H", 0.5, 0.8333, 0.3437], ["H", 0.5, 0.3333, 0.3437], ["H", 0.6667, 0.6667, 0.3437], ["H", 0.8333, 0.0, 0.3437], ["H", 0.6667, 0.1667, 0.3437], ["H", 0.8333, 0.5, 0.3437], ["H", 0.0, 0.8333, 0.3437], ["H", 0.0, 0.3333, 0.3437], ["Si", 0.0053, 0.5087, 0.0017], ["Si", 0.1575, 0.8357, 0.9999], ["Si", 0.0063, 0.0074, 0.9992], ["Si", 0.1611, 0.3356, 0.9978], ["Si", 0.3329, 0.672, 0.0029], ["Si", 0.3406, 0.178, 0.0003], ["Si", 0.5039, 0.5119, 0.9988], ["Si", 0.6723, 0.8369, 0.0013], ["Si", 0.5007, 0.9953, 0.9994], ["Si", 0.662, 0.3283, 0.9989], ["Si", 0.8329, 0.6718, 0.0015], ["Si", 0.8341, 0.1759, 0.9986], ["C", 0.1665, 0.6731, 0.0153], ["C", 0.3341, 0.0034, 0.0119], ["C", 0.1698, 0.1736, 0.0129], ["C", 0.3304, 0.5003, 0.0124], ["C", 0.503, 0.8344, 0.015], ["C", 0.5056, 0.3435, 0.0134], ["C", 0.6667, 0.6699, 0.0155], ["C", 0.8386, 0.0093, 0.0121], ["C", 0.6649, 0.1652, 0.0137], ["C", 0.8325, 0.4997, 0.0123], ["C", 0.9974, 0.8406, 0.0151], ["C", 0.0002, 0.3386, 0.0136], ["Si", 0.1662, 0.6677, 0.0562], ["Si", 0.3336, 0.0007, 0.0546], ["Si", 0.167, 0.168, 0.055], ["Si", 0.3325, 0.4991, 0.0549], ["Si", 0.5008, 0.8338, 0.056], ["Si", 0.5015, 0.3356, 0.0551], ["Si", 0.6663, 0.6669, 0.056], ["Si", 0.8345, 0.0019, 0.0548], ["Si", 0.6662, 0.1661, 0.0552], ["Si", 0.8328, 0.4993, 0.055], ["Si", 0.9996, 0.8353, 0.0558], ["Si", 0.0, 0.3339, 0.0553], ["C", 0.1667, 0.5, 0.0691], ["C", 0.3333, 0.8333, 0.0691], ["C", 0.1667, 1.0, 0.0691], ["C", 0.3333, 0.3333, 0.0691], ["C", 0.5, 0.6667, 0.0691], ["C", 0.5, 0.1667, 0.0691], ["C", 0.6667, 0.5, 0.0691], ["C", 0.8333, 0.8333, 0.0691], ["C", 0.6667, 1.0, 0.0691], ["C", 0.8333, 0.3333, 0.0691], ["C", 0.0, 0.6667, 0.0691], ["C", 0.0, 0.1667, 0.0691], ["Si", 0.1667, 0.5, 0.1107], ["Si", 0.3333, 0.8333, 0.1107], ["Si", 0.1667, 1.0, 0.1107], ["Si", 0.3333, 0.3333, 0.1107], ["Si", 0.5, 0.6667, 0.1107], ["Si", 0.5, 0.1667, 0.1107], ["Si", 0.6667, 0.5, 0.1107], ["Si", 0.8333, 0.8333, 0.1107], ["Si", 0.6667, 1.0, 0.1107], ["Si", 0.8333, 0.3333, 0.1107], ["Si", 0.0, 0.6667, 0.1107], ["Si", 0.0, 0.1667, 0.1107], ["C", 0.1667, 0.6667, 0.1246], ["C", 0.3333, 0.0, 0.1246], ["C", 0.1667, 0.1667, 0.1246], ["C", 0.3333, 0.5, 0.1246], ["C", 0.5, 0.8333, 0.1246], ["C", 0.5, 0.3333, 0.1246], ["C", 0.6667, 0.6667, 0.1246], ["C", 0.8333, 0.0, 0.1246], ["C", 0.6667, 0.1667, 0.1246], ["C", 0.8333, 0.5, 0.1246], ["C", 0.0, 0.8333, 0.1246], ["C", 0.0, 0.3333, 0.1246], ["Si", 0.1667, 0.6667, 0.1661], ["Si", 0.3333, 0.0, 0.1661], ["Si", 0.1667, 0.1667, 0.1661], ["Si", 0.3333, 0.5, 0.1661], ["Si", 0.5, 0.8333, 0.1661], ["Si", 0.5, 0.3333, 0.1661], ["Si", 0.6667, 0.6667, 0.1661], ["Si", 0.8333, 0.0, 0.1661], ["Si", 0.6667, 0.1667, 0.1661], ["Si", 0.8333, 0.5, 0.1661], ["Si", 0.0, 0.8333, 0.1661], ["Si", 0.0, 0.3333, 0.1661], ["C", 1.0, 0.5, 0.1798], ["C", 0.1667, 0.8333, 0.1798], ["C", 0.0, 0.0, 0.1798], ["C", 0.1667, 0.3333, 0.1798], ["C", 0.3333, 0.6667, 0.1798], ["C", 0.3333, 0.1667, 0.1798], ["C", 0.5, 0.5, 0.1798], ["C", 0.6667, 0.8333, 0.1798], ["C", 0.5, 1.0, 0.1798], ["C", 0.6667, 0.3333, 0.1798], ["C", 0.8333, 0.6667, 0.1798], ["C", 0.8333, 0.1667, 0.1798], ["Si", 1.0, 0.5, 0.2214], ["Si", 0.1667, 0.8333, 0.2214], ["Si", 0.0, 0.0, 0.2214], ["Si", 0.1667, 0.3333, 0.2214], ["Si", 0.3333, 0.6667, 0.2214], ["Si", 0.3333, 0.1667, 0.2214], ["Si", 0.5, 0.5, 0.2214], ["Si", 0.6667, 0.8333, 0.2214], ["Si", 0.5, 1.0, 0.2214], ["Si", 0.6667, 0.3333, 0.2214], ["Si", 0.8333, 0.6667, 0.2214], ["Si", 0.8333, 0.1667, 0.2214], ["C", 0.1667, 0.6667, 0.2353], ["C", 0.3333, 0.0, 0.2353], ["C", 0.1667, 0.1667, 0.2353], ["C", 0.3333, 0.5, 0.2353], ["C", 0.5, 0.8333, 0.2353], ["C", 0.5, 0.3333, 0.2353], ["C", 0.6667, 0.6667, 0.2353], ["C", 0.8333, 0.0, 0.2353], ["C", 0.6667, 0.1667, 0.2353], ["C", 0.8333, 0.5, 0.2353], ["C", 0.0, 0.8333, 0.2353], ["C", 0.0, 0.3333, 0.2353], ["H", 0.1667, 0.6667, 0.2588], ["H", 0.3333, 0.0, 0.2588], ["H", 0.1667, 0.1667, 0.2588], ["H", 0.3333, 0.5, 0.2588], ["H", 0.5, 0.8333, 0.2588], ["H", 0.5, 0.3333, 0.2588], ["H", 0.6667, 0.6667, 0.2588], ["H", 0.8333, 0.0, 0.2588], ["H", 0.6667, 0.1667, 0.2588], ["H", 0.8333, 0.5, 0.2588], ["H", 0.0, 0.8333, 0.2588], ["H", 0.0, 0.3333, 0.2588], ["O", 0.1624, 0.4444, 0.7679], ["Si", 0.2503, 0.0607, 0.7117], ["N", 0.5805, 0.2106, 0.7544], ["Si", 0.2609, 0.9255, 0.904], ["N", 0.107, 0.8847, 0.7145], ["O", 0.8907, 0.3171, 0.7641], ["O", 0.0893, 0.131, 0.8558], ["N", 0.368, 0.9367, 0.8749], ["O", 0.9008, 0.6077, 0.6973], ["O", 0.2508, 0.2352, 0.9199], ["N", 0.3673, 0.9879, 0.7153], ["N", 0.1076, 0.935, 0.8992], ["O", 0.3663, 0.223, 0.787], ["O", 0.2879, 0.0354, 0.8286], ["Si", 0.4968, 0.0333, 0.7412], ["O", 0.6058, 0.7012, 0.7446], ["O", 0.1724, 0.9176, 0.7768], ["Si", 0.1707, 0.1539, 0.6525], ["N", 0.6925, 0.8331, 0.6428], ["Si", 0.7283, 0.1859, 0.7614], ["O", 0.5005, 0.746, 0.9253], ["O", 0.8086, 0.8405, 0.7951], ["O", 0.8304, 0.0232, 0.8358], ["O", 0.7101, 0.6929, 0.9189], ["O", 0.7811, 0.4389, 0.8845], ["Si", 0.7431, 0.9043, 0.8614], ["Si", 0.3876, 0.222, 0.9305], ["O", 0.0244, 0.2639, 0.8118], ["N", 0.4282, 0.9287, 0.7727], ["Si", 0.221, 0.8127, 0.7164], ["O", 0.8131, 0.1984, 0.6373], ["O", 0.6833, 0.8291, 0.9658], ["Si", 0.6685, 0.1896, 0.6528], ["O", 0.5111, 0.5441, 0.9629], ["O", 0.356, 0.5284, 0.7129], ["N", 0.5122, 0.5114, 0.6401], ["Si", 0.6531, 0.1502, 0.9472], ["O", 0.5253, 0.3354, 0.9106], ["N", 0.9786, 0.6423, 0.9181], ["Si", 0.5101, 0.5564, 0.7248], ["O", 0.3646, 0.0643, 0.9245], ["O", 0.5936, 0.5819, 0.6932], ["O", 0.5587, 0.8398, 0.6942], ["O", 0.9925, 0.1143, 0.9121], ["O", 0.6407, 0.9551, 0.8768], ["O", 0.1911, 0.8287, 0.6385], ["Si", 0.0222, 0.3784, 0.7888], ["Si", 0.9612, 0.8425, 0.7879], ["Si", 0.0351, 0.0319, 0.8855], ["O", 0.5516, 0.7947, 0.7988], ["N", 0.0278, 0.5356, 0.6456], ["Si", 0.5558, 0.9474, 0.7977], ["O", 0.0013, 0.4147, 0.703], ["O", 0.6341, 0.1164, 0.6847], ["O", 0.6273, 0.5858, 0.7968], ["O", 0.1733, 0.3026, 0.6402], ["O", 0.3274, 0.6893, 0.9676], ["O", 0.0321, 0.5147, 0.9633], ["Si", 0.5574, 0.0473, 0.8786], ["O", 0.8538, 0.817, 0.6905], ["Si", 0.2329, 0.0703, 0.7984], ["N", 0.1129, 0.8118, 0.9645], ["Si", 0.3356, 0.9188, 0.8384], ["Si", 0.9387, 0.486, 0.6805], ["N", 0.1179, 0.3166, 0.9592], ["Si", 0.4147, 0.8138, 0.9425], ["O", 0.3572, 0.2185, 0.9656], ["N", 0.5576, 0.4549, 0.7464], ["N", 0.2667, 0.7816, 0.9221], ["O", 0.2052, 0.1403, 0.6863], ["O", 0.6361, 0.2844, 0.9632], ["N", 0.1905, 0.7101, 0.748], ["Si", 0.9506, 0.5212, 0.8922], ["Si", 0.9281, 0.7607, 0.7149], ["N", 0.8304, 0.2071, 0.9599], ["Si", 0.9864, 0.3533, 0.9452], ["Si", 0.1034, 0.1717, 0.9397], ["Si", 0.656, 0.7379, 0.811], ["O", 0.8265, 0.6489, 0.6379], ["N", 0.8723, 0.7289, 0.7527], ["Si", 0.634, 0.2953, 0.8926], ["O", 0.5317, 0.0373, 0.6364], ["N", 0.6666, 0.0455, 0.7362], ["Si", 0.6859, 0.6241, 0.7625], ["O", 0.8208, 0.6734, 0.9667], ["O", 0.8664, 0.8988, 0.881], ["Zr", 0.1752, 0.5264, 0.7278], ["N", 0.0016, 0.0113, 0.6423], ["O", 0.3284, 0.1989, 0.7336], ["N", 0.2126, 0.695, 0.6907], ["N", 0.058, 0.0312, 0.8], ["Si", 0.8483, 0.9246, 0.665], ["O", 0.5022, 0.9702, 0.8294], ["O", 0.3281, 0.6746, 0.6389], ["Si", 0.1126, 0.6888, 0.9429], ["Si", 0.9985, 0.1119, 0.825], ["Zr", 0.9199, 0.7895, 0.9303], ["Si", 0.0491, 0.6427, 0.8256], ["Si", 0.4654, 0.2777, 0.7566], ["O", 0.6225, 0.3043, 0.6346], ["Si", 0.189, 0.6902, 0.6546], ["O", 0.8327, 0.0399, 0.6865], ["O", 0.9896, 0.4047, 0.911], ["O", 0.9634, 0.7247, 0.8125], ["Zr", 0.6756, 0.5021, 0.6625], ["O", 0.6534, 0.7448, 0.8463], ["O", 0.7694, 0.3699, 0.6736], ["Si", 0.2509, 0.8121, 0.7791], ["O", 0.5832, 0.1989, 0.8623], ["O", 0.0314, 0.5968, 0.8607], ["N", 0.6411, 0.156, 0.9105], ["O", 0.0005, 0.4965, 0.807], ["Si", 0.6001, 0.6922, 0.9426], ["N", 0.5217, 0.9823, 0.9612], ["O", 0.3076, 0.1534, 0.6362], ["N", 0.2285, 0.7639, 0.8167], ["Si", 0.6789, 0.0088, 0.7005], ["O", 0.0289, 0.0244, 0.9619], ["O", 0.7051, 0.0971, 0.7921], ["Zr", 0.503, 0.6817, 0.6654]]}, "structure_after_r2scan": {"lattice_angstrom": [[9.228, 5.328, 0.0], [-9.228, 5.328, 0.0], [0.0, 0.0, 45.487]], "sites_fractional": [["Si", 0.0001, 0.4995, 0.6061], ["Si", 0.1712, 0.8332, 0.6027], ["Si", 0.9965, 0.9974, 0.6034], ["Si", 0.1671, 0.3263, 0.6041], ["Si", 0.3331, 0.665, 0.6009], ["Si", 0.33, 0.1626, 0.6007], ["Si", 0.5016, 0.4997, 0.6028], ["Si", 0.6736, 0.8321, 0.6046], ["Si", 0.5045, 0.0036, 0.6017], ["Si", 0.6571, 0.3263, 0.5989], ["Si", 0.8318, 0.662, 0.6021], ["Si", 0.8307, 0.1705, 0.602], ["C", 0.1649, 0.6637, 0.589], ["C", 0.3348, 0.9983, 0.5883], ["C", 0.1627, 0.162, 0.5879], ["C", 0.3315, 0.4969, 0.5897], ["C", 0.5029, 0.8321, 0.5901], ["C", 0.4944, 0.3316, 0.5872], ["C", 0.6684, 0.6663, 0.5882], ["C", 0.8327, 0.0016, 0.5897], ["C", 0.6666, 0.1663, 0.586], ["C", 0.8323, 0.4947, 0.5895], ["C", 0.0009, 0.8315, 0.5901], ["C", 0.0032, 0.3346, 0.5908], ["Si", 0.1656, 0.6655, 0.5473], ["Si", 0.3335, 0.9996, 0.547], ["Si", 0.1652, 0.1657, 0.547], ["Si", 0.3327, 0.4989, 0.5475], ["Si", 0.5012, 0.8332, 0.5477], ["Si", 0.4986, 0.3334, 0.5464], ["Si", 0.6669, 0.6668, 0.5473], ["Si", 0.833, 0.0001, 0.5477], ["Si", 0.6667, 0.1665, 0.5459], ["Si", 0.8339, 0.499, 0.5474], ["Si", 0.0003, 0.8334, 0.5477], ["Si", 0.001, 0.3342, 0.5481], ["C", 0.1667, 0.5, 0.5334], ["C", 0.3333, 0.8333, 0.5334], ["C", 0.1667, 1.0, 0.5334], ["C", 0.3333, 0.3333, 0.5334], ["C", 0.5, 0.6667, 0.5334], ["C", 0.5, 0.1667, 0.5334], ["C", 0.6667, 0.5, 0.5334], ["C", 0.8333, 0.8333, 0.5334], ["C", 0.6667, 1.0, 0.5334], ["C", 0.8333, 0.3333, 0.5334], ["C", 0.0, 0.6667, 0.5334], ["C", 0.0, 0.1667, 0.5334], ["Si", 0.1667, 0.5, 0.4918], ["Si", 0.3333, 0.8333, 0.4918], ["Si", 0.1667, 1.0, 0.4918], ["Si", 0.3333, 0.3333, 0.4918], ["Si", 0.5, 0.6667, 0.4918], ["Si", 0.5, 0.1667, 0.4918], ["Si", 0.6667, 0.5, 0.4918], ["Si", 0.8333, 0.8333, 0.4918], ["Si", 0.6667, 1.0, 0.4918], ["Si", 0.8333, 0.3333, 0.4918], ["Si", 0.0, 0.6667, 0.4918], ["Si", 0.0, 0.1667, 0.4918], ["C", 0.1667, 0.6667, 0.4779], ["C", 0.3333, 0.0, 0.4779], ["C", 0.1667, 0.1667, 0.4779], ["C", 0.3333, 0.5, 0.4779], ["C", 0.5, 0.8333, 0.4779], ["C", 0.5, 0.3333, 0.4779], ["C", 0.6667, 0.6667, 0.4779], ["C", 0.8333, 0.0, 0.4779], ["C", 0.6667, 0.1667, 0.4779], ["C", 0.8333, 0.5, 0.4779], ["C", 0.0, 0.8333, 0.4779], ["C", 0.0, 0.3333, 0.4779], ["Si", 0.1667, 0.6667, 0.4364], ["Si", 0.3333, 0.0, 0.4364], ["Si", 0.1667, 0.1667, 0.4364], ["Si", 0.3333, 0.5, 0.4364], ["Si", 0.5, 0.8333, 0.4364], ["Si", 0.5, 0.3333, 0.4364], ["Si", 0.6667, 0.6667, 0.4364], ["Si", 0.8333, 0.0, 0.4364], ["Si", 0.6667, 0.1667, 0.4364], ["Si", 0.8333, 0.5, 0.4364], ["Si", 0.0, 0.8333, 0.4364], ["Si", 0.0, 0.3333, 0.4364], ["C", 1.0, 0.5, 0.4227], ["C", 0.1667, 0.8333, 0.4227], ["C", 0.0, 0.0, 0.4227], ["C", 0.1667, 0.3333, 0.4227], ["C", 0.3333, 0.6667, 0.4227], ["C", 0.3333, 0.1667, 0.4227], ["C", 0.5, 0.5, 0.4227], ["C", 0.6667, 0.8333, 0.4227], ["C", 0.5, 1.0, 0.4227], ["C", 0.6667, 0.3333, 0.4227], ["C", 0.8333, 0.6667, 0.4227], ["C", 0.8333, 0.1667, 0.4227], ["Si", 1.0, 0.5, 0.3811], ["Si", 0.1667, 0.8333, 0.3811], ["Si", 0.0, 0.0, 0.3811], ["Si", 0.1667, 0.3333, 0.3811], ["Si", 0.3333, 0.6667, 0.3811], ["Si", 0.3333, 0.1667, 0.3811], ["Si", 0.5, 0.5, 0.3811], ["Si", 0.6667, 0.8333, 0.3811], ["Si", 0.5, 1.0, 0.3811], ["Si", 0.6667, 0.3333, 0.3811], ["Si", 0.8333, 0.6667, 0.3811], ["Si", 0.8333, 0.1667, 0.3811], ["C", 0.1667, 0.6667, 0.3672], ["C", 0.3333, 0.0, 0.3672], ["C", 0.1667, 0.1667, 0.3672], ["C", 0.3333, 0.5, 0.3672], ["C", 0.5, 0.8333, 0.3672], ["C", 0.5, 0.3333, 0.3672], ["C", 0.6667, 0.6667, 0.3672], ["C", 0.8333, 0.0, 0.3672], ["C", 0.6667, 0.1667, 0.3672], ["C", 0.8333, 0.5, 0.3672], ["C", 0.0, 0.8333, 0.3672], ["C", 0.0, 0.3333, 0.3672], ["H", 0.1667, 0.6667, 0.3437], ["H", 0.3333, 0.0, 0.3437], ["H", 0.1667, 0.1667, 0.3437], ["H", 0.3333, 0.5, 0.3437], ["H", 0.5, 0.8333, 0.3437], ["H", 0.5, 0.3333, 0.3437], ["H", 0.6667, 0.6667, 0.3437], ["H", 0.8333, 0.0, 0.3437], ["H", 0.6667, 0.1667, 0.3437], ["H", 0.8333, 0.5, 0.3437], ["H", 0.0, 0.8333, 0.3437], ["H", 0.0, 0.3333, 0.3437], ["Si", 0.0051, 0.506, 0.0017], ["Si", 0.1562, 0.8318, 0.9998], ["Si", 0.0056, 0.0045, 0.9992], ["Si", 0.161, 0.3327, 0.998], ["Si", 0.3326, 0.6698, 0.0031], ["Si", 0.3396, 0.1752, 0.9999], ["Si", 0.5033, 0.5094, 0.9989], ["Si", 0.6711, 0.8341, 0.0014], ["Si", 0.4998, 0.993, 0.9994], ["Si", 0.6618, 0.3261, 0.9987], ["Si", 0.8322, 0.6696, 0.0012], ["Si", 0.8333, 0.173, 0.9987], ["C", 0.1663, 0.6702, 0.0155], ["C", 0.3331, 0.0012, 0.0117], ["C", 0.1695, 0.1711, 0.0129], ["C", 0.3301, 0.4984, 0.0125], ["C", 0.5025, 0.8325, 0.0151], ["C", 0.5048, 0.3408, 0.0132], ["C", 0.6664, 0.6678, 0.0155], ["C", 0.8378, 0.0067, 0.0121], ["C", 0.6645, 0.1634, 0.0138], ["C", 0.8325, 0.4979, 0.012], ["C", 0.997, 0.8382, 0.0151], ["C", 0.9999, 0.3363, 0.0137], ["Si", 0.1661, 0.6673, 0.0561], ["Si", 0.3333, 0.0002, 0.0544], ["Si", 0.167, 0.1676, 0.0549], ["Si", 0.3324, 0.4987, 0.0548], ["Si", 0.5007, 0.8335, 0.0559], ["Si", 0.5016, 0.3354, 0.0549], ["Si", 0.6662, 0.6665, 0.0559], ["Si", 0.8344, 0.0014, 0.0547], ["Si", 0.6661, 0.1657, 0.0551], ["Si", 0.8327, 0.499, 0.0548], ["Si", 0.9994, 0.8349, 0.0557], ["Si", 1.0, 0.3336, 0.0553], ["C", 0.1667, 0.5, 0.0691], ["C", 0.3333, 0.8333, 0.0691], ["C", 0.1667, 1.0, 0.0691], ["C", 0.3333, 0.3333, 0.0691], ["C", 0.5, 0.6667, 0.0691], ["C", 0.5, 0.1667, 0.0691], ["C", 0.6667, 0.5, 0.0691], ["C", 0.8333, 0.8333, 0.0691], ["C", 0.6667, 1.0, 0.0691], ["C", 0.8333, 0.3333, 0.0691], ["C", 0.0, 0.6667, 0.0691], ["C", 0.0, 0.1667, 0.0691], ["Si", 0.1667, 0.5, 0.1107], ["Si", 0.3333, 0.8333, 0.1107], ["Si", 0.1667, 1.0, 0.1107], ["Si", 0.3333, 0.3333, 0.1107], ["Si", 0.5, 0.6667, 0.1107], ["Si", 0.5, 0.1667, 0.1107], ["Si", 0.6667, 0.5, 0.1107], ["Si", 0.8333, 0.8333, 0.1107], ["Si", 0.6667, 1.0, 0.1107], ["Si", 0.8333, 0.3333, 0.1107], ["Si", 0.0, 0.6667, 0.1107], ["Si", 0.0, 0.1667, 0.1107], ["C", 0.1667, 0.6667, 0.1246], ["C", 0.3333, 0.0, 0.1246], ["C", 0.1667, 0.1667, 0.1246], ["C", 0.3333, 0.5, 0.1246], ["C", 0.5, 0.8333, 0.1246], ["C", 0.5, 0.3333, 0.1246], ["C", 0.6667, 0.6667, 0.1246], ["C", 0.8333, 0.0, 0.1246], ["C", 0.6667, 0.1667, 0.1246], ["C", 0.8333, 0.5, 0.1246], ["C", 0.0, 0.8333, 0.1246], ["C", 0.0, 0.3333, 0.1246], ["Si", 0.1667, 0.6667, 0.1661], ["Si", 0.3333, 0.0, 0.1661], ["Si", 0.1667, 0.1667, 0.1661], ["Si", 0.3333, 0.5, 0.1661], ["Si", 0.5, 0.8333, 0.1661], ["Si", 0.5, 0.3333, 0.1661], ["Si", 0.6667, 0.6667, 0.1661], ["Si", 0.8333, 0.0, 0.1661], ["Si", 0.6667, 0.1667, 0.1661], ["Si", 0.8333, 0.5, 0.1661], ["Si", 0.0, 0.8333, 0.1661], ["Si", 0.0, 0.3333, 0.1661], ["C", 1.0, 0.5, 0.1798], ["C", 0.1667, 0.8333, 0.1798], ["C", 0.0, 0.0, 0.1798], ["C", 0.1667, 0.3333, 0.1798], ["C", 0.3333, 0.6667, 0.1798], ["C", 0.3333, 0.1667, 0.1798], ["C", 0.5, 0.5, 0.1798], ["C", 0.6667, 0.8333, 0.1798], ["C", 0.5, 1.0, 0.1798], ["C", 0.6667, 0.3333, 0.1798], ["C", 0.8333, 0.6667, 0.1798], ["C", 0.8333, 0.1667, 0.1798], ["Si", 1.0, 0.5, 0.2214], ["Si", 0.1667, 0.8333, 0.2214], ["Si", 0.0, 0.0, 0.2214], ["Si", 0.1667, 0.3333, 0.2214], ["Si", 0.3333, 0.6667, 0.2214], ["Si", 0.3333, 0.1667, 0.2214], ["Si", 0.5, 0.5, 0.2214], ["Si", 0.6667, 0.8333, 0.2214], ["Si", 0.5, 1.0, 0.2214], ["Si", 0.6667, 0.3333, 0.2214], ["Si", 0.8333, 0.6667, 0.2214], ["Si", 0.8333, 0.1667, 0.2214], ["C", 0.1667, 0.6667, 0.2353], ["C", 0.3333, 0.0, 0.2353], ["C", 0.1667, 0.1667, 0.2353], ["C", 0.3333, 0.5, 0.2353], ["C", 0.5, 0.8333, 0.2353], ["C", 0.5, 0.3333, 0.2353], ["C", 0.6667, 0.6667, 0.2353], ["C", 0.8333, 0.0, 0.2353], ["C", 0.6667, 0.1667, 0.2353], ["C", 0.8333, 0.5, 0.2353], ["C", 0.0, 0.8333, 0.2353], ["C", 0.0, 0.3333, 0.2353], ["H", 0.1667, 0.6667, 0.2588], ["H", 0.3333, 0.0, 0.2588], ["H", 0.1667, 0.1667, 0.2588], ["H", 0.3333, 0.5, 0.2588], ["H", 0.5, 0.8333, 0.2588], ["H", 0.5, 0.3333, 0.2588], ["H", 0.6667, 0.6667, 0.2588], ["H", 0.8333, 0.0, 0.2588], ["H", 0.6667, 0.1667, 0.2588], ["H", 0.8333, 0.5, 0.2588], ["H", 0.0, 0.8333, 0.2588], ["H", 0.0, 0.3333, 0.2588], ["O", 0.1628, 0.4347, 0.768], ["Si", 0.2499, 0.0503, 0.7112], ["N", 0.5804, 0.1994, 0.7546], ["Si", 0.2622, 0.9194, 0.9036], ["N", 0.1068, 0.8751, 0.7137], ["O", 0.8909, 0.3056, 0.7641], ["O", 0.0892, 0.1219, 0.8557], ["N", 0.3696, 0.928, 0.8748], ["O", 0.8991, 0.5989, 0.6968], ["O", 0.2503, 0.2291, 0.9192], ["N", 0.3666, 0.9766, 0.7153], ["N", 0.1079, 0.9261, 0.8988], ["O", 0.3645, 0.2097, 0.7867], ["O", 0.2887, 0.0224, 0.8283], ["Si", 0.4959, 0.0218, 0.7413], ["O", 0.6066, 0.6909, 0.7446], ["O", 0.1709, 0.9047, 0.7766], ["Si", 0.1692, 0.1491, 0.6526], ["N", 0.6923, 0.8287, 0.6427], ["Si", 0.728, 0.1745, 0.7614], ["O", 0.4998, 0.7409, 0.9255], ["O", 0.8091, 0.8267, 0.7951], ["O", 0.8299, 0.0108, 0.8354], ["O", 0.7092, 0.6887, 0.9187], ["O", 0.7814, 0.4305, 0.8843], ["Si", 0.743, 0.8936, 0.8613], ["Si", 0.3871, 0.2165, 0.9299], ["O", 0.0241, 0.2514, 0.8114], ["N", 0.4279, 0.9156, 0.7725], ["Si", 0.2198, 0.8017, 0.7163], ["O", 0.8136, 0.1951, 0.6371], ["O", 0.6815, 0.8261, 0.9659], ["Si", 0.67, 0.1856, 0.653], ["O", 0.5104, 0.5406, 0.963], ["O", 0.3536, 0.5169, 0.7137], ["N", 0.5147, 0.5092, 0.6399], ["Si", 0.6534, 0.1461, 0.9473], ["O", 0.5254, 0.3276, 0.9099], ["N", 0.9779, 0.6331, 0.9182], ["Si", 0.5089, 0.5462, 0.725], ["O", 0.3644, 0.059, 0.9241], ["O", 0.5915, 0.5734, 0.6932], ["O", 0.5595, 0.8316, 0.6942], ["O", 0.9928, 0.1058, 0.912], ["O", 0.6422, 0.9465, 0.8767], ["O", 0.1926, 0.824, 0.6386], ["Si", 0.022, 0.3666, 0.7888], ["Si", 0.962, 0.8293, 0.7876], ["Si", 0.036, 0.0238, 0.8855], ["O", 0.5525, 0.7816, 0.7988], ["N", 0.0274, 0.5305, 0.6452], ["Si", 0.5557, 0.9338, 0.7974], ["O", 0.9989, 0.4039, 0.7024], ["O", 0.6364, 0.1095, 0.6846], ["O", 0.6277, 0.5729, 0.7967], ["O", 0.1727, 0.2984, 0.6402], ["O", 0.3269, 0.6864, 0.9678], ["O", 0.0344, 0.5091, 0.9633], ["Si", 0.5589, 0.0388, 0.8785], ["O", 0.8528, 0.8083, 0.6899], ["Si", 0.2319, 0.0573, 0.7983], ["N", 0.1058, 0.7997, 0.9649], ["Si", 0.3365, 0.906, 0.8382], ["Si", 0.9386, 0.4784, 0.68], ["N", 0.1166, 0.3095, 0.9593], ["Si", 0.4153, 0.8098, 0.9427], ["O", 0.355, 0.2138, 0.965], ["N", 0.5571, 0.4438, 0.7461], ["N", 0.2673, 0.7778, 0.9225], ["O", 0.2032, 0.1323, 0.6864], ["O", 0.6343, 0.2795, 0.9631], ["N", 0.1885, 0.6981, 0.7477], ["Si", 0.9506, 0.5125, 0.8922], ["Si", 0.9275, 0.7522, 0.7144], ["N", 0.8299, 0.205, 0.9602], ["Si", 0.9864, 0.347, 0.9454], ["Si", 0.1045, 0.1663, 0.9396], ["Si", 0.6568, 0.7248, 0.8111], ["O", 0.8259, 0.6446, 0.6379], ["N", 0.8732, 0.7183, 0.7523], ["Si", 0.634, 0.2867, 0.8921], ["O", 0.532, 0.0349, 0.6366], ["N", 0.6665, 0.0363, 0.736], ["Si", 0.6867, 0.6129, 0.7624], ["O", 0.816, 0.6709, 0.9665], ["O", 0.8673, 0.8905, 0.881], ["Zr", 0.1709, 0.513, 0.7278], ["N", 0.0007, 0.0075, 0.6422], ["O", 0.3299, 0.1882, 0.7331], ["N", 0.2103, 0.684, 0.6905], ["N", 0.0573, 0.0176, 0.8001], ["Si", 0.8474, 0.9182, 0.6648], ["O", 0.5028, 0.957, 0.8292], ["O", 0.3274, 0.6686, 0.6387], ["Si", 0.1132, 0.6826, 0.9429], ["Si", 0.9979, 0.0995, 0.8248], ["Zr", 0.9188, 0.7809, 0.9298], ["Si", 0.0496, 0.6306, 0.8256], ["Si", 0.4653, 0.2665, 0.7566], ["O", 0.6219, 0.3003, 0.6348], ["Si", 0.1883, 0.6839, 0.6545], ["O", 0.8346, 0.0332, 0.6868], ["O", 0.989, 0.3966, 0.911], ["O", 0.9629, 0.7109, 0.8122], ["Zr", 0.6767, 0.4971, 0.6626], ["O", 0.6545, 0.7335, 0.8464], ["O", 0.7687, 0.3622, 0.6734], ["Si", 0.2503, 0.7993, 0.7788], ["O", 0.5858, 0.19, 0.8618], ["O", 0.0318, 0.5872, 0.8607], ["N", 0.6408, 0.1483, 0.9104], ["O", 0.0001, 0.4837, 0.8072], ["Si", 0.6008, 0.6887, 0.9428], ["N", 0.5223, 0.9787, 0.9613], ["O", 0.3054, 0.1486, 0.6362], ["N", 0.2286, 0.7509, 0.8165], ["Si", 0.6801, 0.0009, 0.7005], ["O", 0.0308, 0.0194, 0.9619], ["O", 0.7049, 0.0837, 0.7918], ["Zr", 0.502, 0.6741, 0.6654]]}, "definitions": "The barrier for holes is the channel's valence edge less the insulator's, and that for electrons is the insulator's conduction edge less the channel's. By our own rule, the glass's valence edge passes over one filled level for every 20 anions, which in oxides usually puts it 0.2 to 0.7 eV under the highest, and with nitrogen can put it further. Its conduction edge passes over up to as many empty levels that are spread over fewer than ten atoms.", "run_times": ["r²SCAN and HSE06 on the channel's crystal (8 atoms): 8 s on 16 vCPUs (Intel Xeon).", "melt, quench and vibrations of the glass with PET-MAD, 6 runs (115 atoms): 2,120 to 2,953 s each on 4 vCPUs (AMD EPYC).", "r²SCAN relaxation of the glass in the DFT code, 5 runs (115 atoms): 186 to 619 s each on 16 vCPUs (Intel Xeon).", "levels of the glass in the DFT code, once with HSE06 and twice with dielectric-dependent PBE0, 5 runs (115 atoms): 243 to 343 s each on 16 vCPUs (Intel Xeon).", "r²SCAN relaxation of the glass in the DFT code, with no result: 742 s on 16 vCPUs (Intel Xeon).", "melt and quench of the insulator on the channel with PET-MAD, 10 runs (288 atoms): 856 to 1,780 s each on 16 vCPUs (AMD EPYC, Intel Xeon).", "r²SCAN relaxation of the stack in the DFT code, 10 runs (384 atoms): 138 to 563 s each on 16 vCPUs (AMD EPYC, Intel Xeon)."]}